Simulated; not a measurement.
{"formula": "CuCrVS4", "space_group": "Imma", "property": "magnetic ground state among collinear orders", "method": {"name": "r²SCAN", "program": "dft", "known_error": "On metals of V to Ni other than oxides and halides in our tests, it told rightly whether a magnet has a net moment or is an antiferromagnet in 82 of 96, made strong magnets' net moments 14% too large on average, and gave moments to 13 of 22 that have no magnetic order. Its competing phases and elements may have used any of our builds. Put on one zero, their energies agreed within 0.13 meV per atom in nine of ten, but about one magnetic run in fifty ended in another state."}, "notes": ["The moments are spins alone, and a site's is that within a sphere whose radius is about 0.4 of its atom's shortest bond.", "A label such as S1 counts that element's sites, in the structure's order.", "The polarisation is averaged over about 0.1 eV.", "Moments that are too large can reverse the polarisation's sign, as they do in iron.", "In our tests r²SCAN made most magnetic metals' net moments too large, a few by over half. A weak moment can be several times too large, and even a large one may not be real.", "Without a U, r²SCAN can turn an insulating sulfide or selenide with moments into a metal, as r²SCAN did GaV₄S₈ in our tests, though most such metals had no gap in HSE06 either."], "caution": "Some of these results are doubtful; see the notes after them.", "structure": {"cell": {"a": 6.824, "b": 7.038, "c": 9.947}, "sites": [["Cu", "4e", 0, 0.25, 0.6269], ["Cr", "4a", 0, 0, 0], ["V", "4c", 0.25, 0.25, 0.25], ["S", "8h", 0, 0.0108, 0.242], ["S", "8i", 0.2375, 0.25, 0.0089]], "relaxed_in": "r²SCAN", "starting_structure": "a calculated one from the Materials Project"}, "values": {"magnetic_order": "ferromagnetic", "kind_of_order_is_decided_in_this_method": true, "net_moment_μB_per_formula_unit": 4.05, "magnetisation_T": 0.39, "site_moments_μB": {"Cu": -0.17, "Cr": 2.74, "V": 1.45, "S1": -0.12, "S2": -0.12}, "spin_polarisation_at_fermi_level_percent": 81, "list_of_orders": [{"order": "parallel spins", "energy_meV_per_magnetic_atom": 0}, {"order": "spins opposed in none of the V–V pairs at 3.41 Å, half of the Cr–V pairs at 3.49 Å and all of the Cr–Cr pairs at 3.52 Å", "energy_meV_per_magnetic_atom": 30}, {"order": "spins opposed in none of the V–V pairs at 3.41 Å, 1/4 of the Cr–V pairs at 3.49 Å and half of the Cr–Cr pairs at 3.52 Å", "energy_meV_per_magnetic_atom": 37}, {"order": "Cr opposed to V (spins opposed in none of the V–V pairs at 3.41 Å, all of the Cr–V pairs at 3.49 Å and none of the Cr–Cr pairs at 3.52 Å)", "energy_meV_per_magnetic_atom": 41}, {"order": "spins opposed in all of the V–V pairs at 3.41 Å, half of the Cr–V pairs at 3.49 Å and none of the Cr–Cr pairs at 3.52 Å", "energy_meV_per_magnetic_atom": 43}]}, "ground_state": {"method": "r²SCAN", "program": "dft", "energy_above_hull_meV_per_atom": 4}, "notes_on_the_results": {"notes": ["By their coarse meshes of k-points, the list's energies can be several meV off.", "This is the lowest state found from 13 collinear starts. The list's distances and energies, per Cr or V atom, are from rougher runs with fewer k-points, on the structure relaxed from parallel spins. With the two compared states relaxed and with the full k-points, the best other state lies 26 meV per Cr or V atom higher. The list leaves out further states, from +42 up.", "It isn't a half-metal: the minority spin has a gap of 0.29 eV, but the Fermi level lies 0.24 eV below it."]}}